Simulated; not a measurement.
{"formula": "Tl3LaSm2S6", "space_group": "C2/m", "property": "relaxed structure and formation energy", "method": {"name": "r²SCAN+rVV10", "program": "our DFT code"}, "notes": ["A learned potential took the relaxation's first steps, and DFT finished it. No distortion of lower symmetry was looked for, except any that an order of spins or orbitals brings, so the crystal may be unstable against one.", "The values with spin–orbit coupling rest on a further run, with no atom moved. All the others leave it out. In our tests on six compounds, our DFT code and VASP differed by 0.01 eV per atom on average in the coupling's effect on the formation energy.", "The hull is built from a list of measured and predicted phases of these elements, in the same method. Most of those were relaxed by a learned potential and then loosely by DFT, which in a few left the potential's cell as it was.", "A label such as Tl1 counts that element's sites, in the structure's order.", "Our list of phases has no other structure of this formula, so none was compared.", "Sm is calculated as trivalent, with its 4f electrons held in the core, so their moment and levels are left out. Its PAW file is pslibrary's, regenerated with an added f projector that was set by agreement with VASP.", "Holding 4f in the core leaves false steps in formation energy from one lanthanide to the next. The energy above the hull mostly cancels these steps. A frozen 4f shell overstates the lanthanides' contraction. In our r²SCAN tests against measured cells, insulators' volumes were typically 2% too large with Pr or Nd and 1 to 2% too small with Dy to Tm, against 0.5% too large with Y, La or Lu. Sm's empty 4f level may really lie below the conduction band, and narrow the gap.", "The gap in r²SCAN+rVV10 is typically 20 to 30% too narrow, by our tests.", "Its values with spin–orbit coupling are our DFT code's without it, plus the changes that VASP finds in r²SCAN, since our DFT code can't add it with our PAW files that hold 4f electrons in the core."], "structure": {"cell": {"a": 7.17, "b": 12.415, "c": 7.79, "beta": 107.85}, "sites": [["Tl", "2a", 0, 0, 0], ["Tl", "4g", 0, 0.334, 0], ["La", "2d", 0, 0.5, 0.5], ["Sm", "4h", 0, 0.1666, 0.5], ["S", "4i", 0.2272, 0, 0.7045], ["S", "8j", 0.2395, 0.3293, 0.7065]], "relaxed_in": "r²SCAN+rVV10", "before_relaxation": {"source": "a calculated one from the Alexandria database", "space_group": "C2/m", "cell": {"a": 7.24, "b": 12.536, "c": 7.862, "beta": 107.86}, "sites": [["Tl", "2a", 0, 0, 0], ["Tl", "4g", 0, 0.3334, 0], ["La", "2d", 0, 0.5, 0.5], ["Sm", "4h", 0, 0.1666, 0.5], ["S", "4i", 0.2271, 0, 0.7018], ["S", "8j", 0.2379, 0.3298, 0.7033]]}}, "values": {"formation_energy_eV_per_atom": -1.715, "energy_above_hull_meV_per_atom": 5, "band_gap_eV": 1.93, "gap_is_direct": false, "least_direct_gap_eV": 2.27, "density_g_per_cm3": 6.27, "volume_Å3_per_atom": 27.5, "magnetic_order_without_4f_moments": "none", "formation_energy_with_spin_orbit_eV_per_atom": -1.68, "band_gap_with_spin_orbit_eV": 1.94, "least_direct_gap_with_spin_orbit_eV": 2.13, "dimensions_of_bonding": 3, "is_polar": false, "nearest_neighbours_Å": {"Sm–S": 2.81, "La–S": 2.88, "Tl–S": 3.2}, "neighbours": {"Tl1": "6 S (2 at 3.20 and 4 at 3.25 Å) [TlS₆ octahedron, angles 79 to 101°]", "Tl2": "6 S (2 at 3.20, 2 at 3.25 and 2 at 3.26 Å) [TlS₆ octahedron, angles 79 to 102°]", "La": "6 S (2 at 2.88 and 4 at 2.89 Å) [LaS₆ octahedron, angles 85 to 95°]", "Sm": "6 S (4 at 2.81 and 2 at 2.82 Å) [SmS₆ octahedron, angles 85 to 93°]", "S1": "2 Sm at 2.81 Å, 1 La at 2.88 Å and 3 Tl (1 at 3.20 and 2 at 3.26 Å)", "S2": "2 Sm at 2.81 and 2.82 Å, 1 La at 2.89 Å and 3 Tl (1 at 3.20 and 2 at 3.25 Å)"}, "lowest_mixture_of_other_formulas": [{"formula": "TlSmS2", "space_group": "R-3m", "share_of_atoms": 0.533, "formation_energy_eV_per_atom": -1.707, "structure_is_from": "the Materials Project"}, {"formula": "TlLa5S8", "space_group": "I-4", "share_of_atoms": 0.233, "formation_energy_eV_per_atom": -2.313, "structure_is_from": "the Materials Project"}, {"formula": "Tl3SmS3", "space_group": "P2_1/m", "share_of_atoms": 0.233, "formation_energy_eV_per_atom": -1.158, "structure_is_from": "Alexandria"}], "energy_above_that_mixture_meV_per_atom": 5}, "notes_on_the_results": {"notes": ["Through its 6 S, each Tl shares edges with 6 Tl, 2 La and 4 Sm, and corners with 2 La and 4 Sm. Through its 6 S, La shares edges with 6 Tl and 6 Sm, and corners with 6 Tl. Through its 6 S, Sm shares edges with 6 Tl, 3 La and 3 Sm, and corners with 6 Tl.", "The formation energy is relative to hcp Tl, double hcp La, rhombohedral Sm and orthorhombic S₈.", "No moments survive from a start with parallel spins.", "The band gap is indirect, from the zone-boundary point k = (0, 0, 0.5) to the zone-boundary point k = (0.5, 0.5, −0.5). The least direct gap lies at the zone-boundary point k = (0, 0, 0.5). Here k is in the reciprocal axes of the conventional cell.", "In VASP's r²SCAN, the gap with spin–orbit coupling is 2.00 eV, against 1.98 eV without it."], "on_the_method": {"known_error": "On compounds with a large volume per atom in our tests, it missed measured formation enthalpies by 0.06 eV per atom and volumes by 1.7% on average. Its competing phases and elements may have used any of our builds. Put on one zero, their energies agreed within 0.13 meV per atom in nine of ten, but about one magnetic run in fifty ended in another state."}}, "run_times": {"relaxation_and_ground_state": ["The learned potential PET-OMat, first guess at the structure, which DFT may not use (12 atoms): 7 s on 4 vCPUs (Intel Xeon).", "Our DFT code, r²SCAN+rVV10 single point (12 atoms, 30 k-points, spin-polarised): 22 s on 4 vCPUs (Intel Xeon).", "Our DFT code, r²SCAN+rVV10 relaxation, 2 runs (12 atoms): 10 s (30 k-points, 5 steps) and 16 s (135 k-points, 3 steps) on 16 vCPUs (Intel Xeon).", "Our DFT code, r²SCAN+rVV10 single point with band energies, 2 runs (12 atoms, 30 k-points): 11 s (bands at 78 k-points) and 12 s (bands at 35 k-points) on 16 vCPUs (Intel Xeon)."]}}